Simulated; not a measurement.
{"formula": "Ca2Sn", "space_group": "Pnma", "property": "point defect", "of": {"defect": "Y on Ca's site", "site": ["Ca", "4c", 0.1574, 0.25, 0.5715]}, "method": {"name": "HSE06 supercell at one k-point, with the atoms held where r²SCAN left them after a search in PBEsol, and corrected for its size", "program": "VASP 6.6.1, with our DFT code for the band gap and the permittivities, and pydefect 0.10.1 for the correction"}, "notes": ["Only the nearest neighbours are listed, so longer bonds may be left out.", "A shallow level's depth isn't the hybrid's own, since the model takes its mass and permittivity from the study in r²SCAN."], "caution": "Some of these results are doubtful; see the notes after them.", "values": {"host_band_gap_eV": 0.39, "stable_charges": [1, 0], "further_charges_may_be_stable": true, "transition_levels": [{"charges": "+1/0", "above_valence_band_eV": 0.39, "below_conduction_band_eV": 0.0, "kind": "shallow donor"}]}, "structure": {"cell": {"a": 7.926, "b": 5.067, "c": 9.532}, "sites": [["Ca", "4c", 0.0216, 0.25, 0.1839], ["Ca", "4c", 0.1574, 0.25, 0.5715], ["Sn", "4c", 0.2508, 0.25, 0.8921]], "relaxed_in": "r²SCAN", "starting_structure": "a calculated one from the Materials Project"}, "ground_state": {"method": "r²SCAN", "program": "our DFT code", "energy_above_hull_meV_per_atom": 0, "magnetic_order": "none"}, "notes_on_the_results": {"notes": ["Charges from +1 to −1 were calculated, in a supercell of 48 atoms whose images lie 12.4 Å apart. There, at one mean-value k-point, away from Γ, VASP relaxed eleven defect structures with PBEsol, and then, with r²SCAN, the best at each charge that the defect held. A relaxation stops, often at its first step in the second functional, once it is predicted to gain under 4 meV more in the first or 8 meV in the second, and that gain is counted. One that runs out of steps may have up to 50 meV left. The size correction (after Kumagai and Oba) uses a static permittivity of 22 to 26 by axis, from our DFT code's perturbation theory with r²SCAN. That functional gives this crystal a direct gap of only 0.31 eV, so the permittivity is a rough one, from a coarse k-mesh that avoids the points of high symmetry. Of two sites it is on the one that is lowest at a charge of +1, by 0.20 eV in PBEsol. Its other charges were started only there, and on another site its levels may differ.", "VASP then ran HSE06 on two of the defect's structures and on the perfect cell, with the atoms held. Those are the states that were stable in r²SCAN or might become so, and the hybrid hasn't tested any other charge. The valence-band top is the perfect cell's highest level, moved by r²SCAN's step from its k-point to the true top, and the gap of 0.4 eV is HSE06's by our DFT code. These values leave out spin–orbit coupling, which hardly changes the ground state's gap.", "As the Fermi level rises through the gap, the defect's charge goes from +1 to 0. (+1/0) is shallow: no deeper state of its electron was found, and a hydrogen-like model with a calculated band mass of 0.28 free-electron masses binds it by under 0.01 eV. No negative state was found to be stable in the gap.", "Counting from the valence-band top, the study from r²SCAN's energies, in the same gap, has (+1/0) shallow, under 0.01 eV from the conduction-band bottom by a hydrogen-like model.", "At a charge of +1, it has 4 Sn at 3.06 to 3.12 Å and 7 Ca at 3.72 to 3.83 Å, where Ca had 4 Sn at 3.14 to 3.24 Å and 7 Ca at 3.72 to 3.81 Å.", "At a charge of −1 the extra electrons spread widely from each of the search's usual starting structures that settled in PBEsol, whose conduction band lies too low. So four distorted starting structures were relaxed again at a k-point where that band lies 0.32 eV higher. None gave a settled structure with those electrons localised in the gap. A DX centre isn't ruled out.", "The remaining notes are on the crystal's structure and ground state.", "In r²SCAN, a gap as narrow as this crystal's is often half the real one, or less."], "on_the_method": {"known_error": "Twenty donors' levels were 0.13 eV from measured ones on average, but the eight deeper than 0.1 eV were 0.3 off and the worst 1.2."}}, "run_times": {"this_property": ["Our DFT code, r²SCAN single point (12 atoms, 45 k-points): 11 s on 4 vCPUs (AMD EPYC).", "Our DFT code, HSE06 single point with band energies (12 atoms, 54 k-points, bands at 3 k-points): 4.5 min on 16 vCPUs (AMD EPYC).", "Our DFT code, r²SCAN single point with band energies (12 atoms, 54 k-points, bands at 4 k-points): 12 s on 4 vCPUs (AMD EPYC).", "Our DFT code, r²SCAN DFPT permittivity and Born charges with their ground state (12 atoms, 45 k-points): 3.5 min on 16 vCPUs (AMD EPYC).", "Our DFT code, r²SCAN DFPT Γ-point phonons with their ground state (12 atoms, 45 k-points): 17 min on 16 vCPUs (AMD EPYC).", "pydefect, finite-size charge corrections, 11 runs: 2 to 3 s each on 4 vCPUs (AMD EPYC), summing to 23 s.", "Its runs, timed or not, include those on the perfect crystal, and the semilocal search for the defect's structures."]}}